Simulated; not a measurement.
{"formula": "BaLaZrN3", "space_group": "P2_1/m", "property": "band gap under pressure", "method": {"name": "r²SCAN, from cells of slightly less and more volume with the shape and atoms relaxed, at 0 K", "program": "dft", "known_error": "In our tests of r²SCAN on nine mostly stiff crystals without moments, the gap's dE/d ln V was on average 1.0 eV from the measured one and its dE/dP 7 meV per GPa, though a soft crystal's error per GPa can be many times that."}, "notes": ["The remaining notes are on the crystal's structure and ground state.", "The gap in r²SCAN is typically 20 to 30% too narrow, by our tests."], "caution": "Some of these results are doubtful; see the notes after them.", "values": {"gap_slope_with_pressure_meV_per_GPa": null, "gap_slope_with_log_volume_eV": null, "least_direct_gap_slope_with_log_volume_eV": null, "hydrostatic_bulk_modulus_GPa": 105}, "structure": {"cell": {"a": 6.348, "b": 3.802, "c": 9.007, "beta": 102.67}, "sites": [["Ba", "2e", 0.137, 0.25, 0.186], ["La", "2e", 0.7413, 0.25, 0.4581], ["Zr", "2e", 0.3802, 0.25, 0.8538], ["N", "2e", 0.0802, 0.25, 0.6659], ["N", "2e", 0.5469, 0.25, 0.6775], ["N", "2e", 0.6824, 0.25, 0.0534]], "relaxed_in": "r²SCAN", "starting_structure": "a calculated one from the Alexandria database"}, "ground_state": {"method": "r²SCAN", "program": "dft", "energy_above_hull_meV_per_atom": 54, "band_gap_eV": 1.17, "magnetic_order": "none"}, "notes_on_the_results": {"notes": ["With 2% less and more volume (steps of 0.02 in ln V), and the shape and atoms relaxed, the pressure changes by +2.24 and −1.98 GPa, which is a bulk modulus of 105 GPa. Each 1% of volume changes a by 0.25%, b by 0.50% and c by 0.26%, and the angles too.", "The r²SCAN gap changes by −8 meV when squeezed and by +27 meV when stretched. Those make no single slope. The squeezed side alone gives a dE/d ln V of 0.38 eV and the stretched side 1.33, and neither counts as a result.", "The least direct gap changes by −8 meV when squeezed and by +27 meV when stretched. Those make no single slope. The squeezed side alone gives a dE/d ln V of 0.38 eV and the stretched side 1.33, and neither counts as a result."]}, "run_times": {"this_property": ["r²SCAN relaxation in a fixed cell, 9 runs (12 atoms, 168 k-points): from 10 s (5 steps) to 18 s (4 steps) on 16 vCPUs, summing to 2.0 min.", "r²SCAN single point with band energies, 3 runs (12 atoms, 48 k-points, bands at 55 k-points): 11 to 15 s each on 4 vCPUs (AMD EPYC), summing to 37 s.", "Together these used 35 vCPU-minutes."]}}